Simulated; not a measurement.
{"formula": "PdSb2F12", "space_group": "P-1", "property": "spin–orbit splittings at the band edges", "method": {"name": "r²SCAN with spin–orbit coupling", "program": "dft", "known_error": "In our tests on 11 semiconductors with no atom heavier than tellurium, r²SCAN's split-off energies were typically 5% under the measured ones (in Carrier and Wei, arXiv:cond-mat/0403409), while its gaps are usually too narrow, and its spin splittings have had only one test against measurement (Sakano et al., arXiv:1205.3005)."}, "notes": ["The bands, and so the gap, were made self-consistent with spin–orbit coupling, with no atom moved.", "The crystal has an inversion, which with time reversal keeps every level twofold, so no band's spins are split.", "Coordinates of k are in the reciprocal axes of the conventional cell."], "caution": "The crystal's structure or ground state is in some doubt; see the notes after the results.", "structure": {"cell": {"a": 5.03, "b": 5.218, "c": 8.489, "alpha": 77.72, "beta": 87.86, "gamma": 70.39}, "sites": [["Pd", "1a", 0, 0, 0], ["Sb", "2i", 0.2307, 0.5333, 0.7255], ["F", "2i", 0.1476, 0.249, 0.2703], ["F", "2i", 0.1584, 0.2784, 0.6251], ["F", "2i", 0.1769, 0.295, 0.9353], ["F", "2i", 0.2924, 0.7576, 0.8764], ["F", "2i", 0.3139, 0.7619, 0.5463], ["F", "2i", 0.3881, 0.6767, 0.2255]], "relaxed_in": "r²SCAN+rVV10", "starting_structure": "a guess, made by putting other elements into another crystal's structure, and relaxing or resizing it with learned potentials"}, "values": {"r²SCAN_gap_without_the_coupling_eV": 0.88, "r²SCAN_gap_with_the_coupling_eV": 0.87, "valence_top_at": "zone-boundary point k = (0, 0, 0.5)", "conduction_bottom_at": "near k = (0.29, 0.5, −0.25)", "valence_spin_splitting_meV": 0, "valence_spin_splitting_coefficient_α_eV_Å": 0, "conduction_spin_splitting_meV": 0, "conduction_spin_splitting_coefficient_α_eV_Å": 0}, "ground_state": {"method": "r²SCAN+rVV10", "program": "dft", "energy_above_hull_meV_per_atom": 49, "magnetic_order": "none"}, "notes_on_the_results": {"notes": ["Without the coupling, neither edge is a threefold level that lies clear of the other bands, so no split-off energy is given.", "The remaining notes are on the crystal's structure and ground state.", "The crystal lies 49 meV per atom above another structure of this formula, one from our own calculations in space group R-3.", "In our tests on compounds of Rh, Ir, Pd, Pt or Au with oxygen or a halogen, so narrow a gap in r²SCAN+rVV10 was typically 45 to 65% narrower than HSE06's, which may itself be too wide."]}, "run_times": {"this_property": ["r²SCAN single point (15 atoms, 48 k-points): 11 s on 4 vCPUs (AMD EPYC).", "r²SCAN single point (15 atoms, 192 k-points): 14 s on 16 vCPUs (AMD EPYC).", "r²SCAN single point with band energies, 2 runs (15 atoms, 120 k-points): 11 s (bands at 82 k-points) and 19 s (bands at 347 k-points) on 16 vCPUs (AMD EPYC).", "r²SCAN+SOC single point with band energies (15 atoms, 80 k-points, with a search for the band edges over many further k-points): 21 s on 16 vCPUs (AMD EPYC).", "Together these used 18 vCPU-minutes."]}}